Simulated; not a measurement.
{"formula": "Sc5Mg4Zr", "space_group": "P4/mmm", "property": "a calculation that gave no result", "of": {"calculation": "magnetocrystalline anisotropy", "settings": {"functional": "r2SCAN", "self-consistent": false}}, "method": {"name": "magnetocrystalline anisotropy, for the crystal as relaxed in r²SCAN", "program": "dft"}, "caution": "The crystal's structure or ground state is in some doubt; see the notes after the results.", "structure": {"cell": {"a": 3.4, "c": 20.291}, "sites": [["Sc", "1a", 0, 0, 0], ["Sc", "2g", 0, 0, 0.1945], ["Sc", "2g", 0, 0, 0.3972], ["Mg", "2h", 0.5, 0.5, 0.0974], ["Mg", "2h", 0.5, 0.5, 0.2941], ["Zr", "1d", 0.5, 0.5, 0.5]], "relaxed_in": "r²SCAN", "starting_structure": "a calculated one from the Alexandria database"}, "ground_state": {"method": "r²SCAN", "program": "dft", "energy_above_hull_meV_per_atom": 17, "magnetic_order": "antiferromagnetic", "kind_of_order_is_decided_in_this_method": false}, "notes_on_the_results": {"notes": ["The anisotropy is not settled, since the spins' response to spin–orbit coupling could not be solved.", "The remaining notes are on the crystal's structure and ground state.", "The magnetic order is undecided, since the lowest states are too close to rank with confidence. Only some starts reach its moments, and DFT often gives such a metal moments that the real one lacks, so this one's may not be real."]}, "run_times": {"this_calculation": ["r²SCAN single point with force-theorem magnetic anisotropy, stopped by an error (20 atoms, 121 k-points, spin-polarised): 71 s on 16 vCPUs (AMD EPYC)."]}}